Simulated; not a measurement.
{"material": "amorphous SiO₂/largely crystalline HfO₂ with an oxide layer of 75% Al and 25% Hg", "family": "dipole layers between amorphous silica and largely crystalline hafnia", "design": {"dopant": "Al", "codopant": "Hg", "share": 25}, "added_cations_1e14_per_cm2": {"Al": 5.44, "Hg": 1.81}, "method": "Learned potentials made this structure. NEP89 quenched the two films, and PET-MAD relaxed them, and then, with every mass set to 25 u, melted the middle of the stack at 5000 K, held it at 3200 K for 4.5 ps, cooled it to 1400 K in 9 ps and then to 100 K, and relaxed it. r²SCAN at 500 eV (PAW, Γ point, dipole correction) then relaxed it for up to 12 steps, towards 0.12 eV/Å. Atoms tagged 0 stayed where the potentials put them, and those tagged 2 moved as one body. The undoped stacks' and crystalline oxides' values were calculated beforehand in the DFT code, with the same PAW files. A threshold shift is the vacuum step of a blank, which is the same stack with a layer of HfO₂, less this stack's.", "check_against_measurements": "This method missed its check: for six elements, differences between mean shifts were 0.32 V off, where 0.25 was allowed and predicting no change gives 0.44. That supports a large change's direction, and not its size. The other quantities are unchecked. Measured with Al alone, in other stacks: +40 mV for each 10¹⁴/cm² (Suarez-Segovia et al., IEEE Electron Device Letters), and +0.12 V for 0.56 nm of its oxide (Zheng et al., IEEE Transactions on Electron Devices, 2022). No measured shift was compared for Hg.", "limits": "There is no silicon channel, gate metal or fixed charge, and the layer was put at the interface by hand. The potentials have no explicit long-range electrostatics. PET-MAD's energies favour large dipoles more than r²SCAN's do, so it probably exaggerates differences between layers. The slab's free faces can set its gap. The melt's height is fixed by an assumed volume for each oxide, which the added thickness mostly repeats.", "note": "This is one small glass. Its step scatters from glass to glass by 0.6 to 1.2 V, depending on the layer, so only the mean of many is a prediction. A state's shares are as the DFT code divides it among the atoms, and another division would give other shares.", "zero_of_the_shifts": "The blank only adds HfO₂ to HfO₂, which should shift nothing, yet its vacuum step lies 0.26 ± 0.05 V from that of the stack with no layer, for an unknown cause. So the zero of these shifts is unsure by about that much, and those from the blank were mostly more negative than the measured ones.", "threshold_shift_of_all_cells_V": {"mean": -0.363, "standard_error": 0.088, "cells": 101, "mean_from_the_stack_with_no_layer": -0.082}, "r2SCAN": {"vacuum_step_hafnia_less_silica_eV": -0.131, "slab_gap_eV": 2.375, "highest_filled_state_shares": {"O": 0.96, "Si": 0.0, "Hf": 0.04, "Al": 0.0, "Hg": 0.0}, "lowest_empty_state_shares": {"O": 0.51, "Si": 0.03, "Hf": 0.02, "Al": 0.02, "Hg": 0.43}, "threshold_shift_V": -1.545, "largest_force_left_eV_per_angstrom": 0.502, "dopants": {"Al": {"effective_coordination_number": 4.07, "oxygen_bond_angstrom": 1.786, "share_of_its_oxygens_on_Si": 0.36, "share_of_its_oxygens_on_Hf": 0.76}, "Hg": {"effective_coordination_number": 3.43, "oxygen_bond_angstrom": 2.211, "share_of_its_oxygens_on_Si": 0.29, "share_of_its_oxygens_on_Hf": 0.71}}, "Si_O_Si_bridges": 42, "oxygens_on_one_Si": 12, "O_O_bonds": 0}, "structure_from_the_learned_potentials": {"cell_angstrom": [10.5, 10.5, 29.0], "elements": "O O O O Si O O Si Si Si O O Si O O O O Si Si O O O O O Si Si O Si O O O O O Si Si Si O Si Si Si Si O O O O O O Si O O O O O O O O O O Si Si Si O O Si O O Si O O O Si O O O Hf O O Hf O O O Hf O O Hf O Hf Hf O O O O Hf Hf Hf O O O Hf Hf O O O O O O O Hf Hf Hf Hf O O Hf Hf O O O O Hf O O Hf Hf O Hf O Hf O O O Hf O O O O O O Hf O O O O O O Al O O O O Al O Hg O Al Al O Hg Al Al O O O", "tags": "0100101111100111011011101001101010000000011100100110101000010000011011102121121212222122211211122112222222111111122211111211211212121212222212111111111111111111111", "positions_angstrom": [[6.782, 2.084, 7.655], [9.414, 8.209, 11.009], [2.41, 1.189, 8.452], [6.141, 0.869, 5.415], [1.713, 5.498, 12.363], [6.708, 7.78, 6.683], [5.431, 6.726, 12.602], [10.485, 1.941, 11.089], [10.401, 4.901, 9.933], [4.243, 1.245, 13.372], [3.223, 4.972, 12.239], [4.824, 8.987, 5.536], [7.979, 6.825, 7.102], [3.474, 2.382, 12.506], [4.718, 6.187, 10.018], [1.08, 5.49, 10.834], [10.348, 5.186, 8.337], [2.394, 0.423, 9.853], [8.506, 7.294, 10.038], [9.706, 1.882, 8.057], [1.433, 1.362, 10.729], [2.201, 0.776, 17.215], [8.998, 5.696, 10.402], [5.014, 4.557, 7.852], [5.159, 10.353, 11.026], [10.426, 5.354, 6.721], [1.465, 5.712, 6.27], [0.745, 4.371, 14.988], [2.062, 9.376, 9.519], [2.702, 5.34, 8.547], [10.166, 3.395, 10.458], [10.083, 3.88, 6.165], [9.62, 9.203, 16.749], [9.359, 0.531, 8.892], [7.016, 2.098, 6.042], [4.957, 0.007, 6.143], [5.346, 5.989, 5.593], [6.513, 0.741, 8.512], [1.21, 9.049, 8.175], [5.143, 7.518, 6.203], [9.977, 2.309, 6.511], [7.024, 7.174, 10.572], [0.752, 9.625, 12.348], [0.918, 4.441, 13.34], [9.336, 6.486, 6.226], [7.905, 10.429, 8.53], [3.722, 0.439, 10.674], [2.366, 6.455, 7.42], [0.948, 1.643, 6.176], [5.175, 1.905, 14.537], [6.137, 0.752, 10.086], [7.331, 5.355, 7.291], [1.627, 6.97, 12.933], [8.602, 1.874, 5.702], [4.072, 3.64, 10.182], [1.222, 7.476, 7.966], [6.362, 3.542, 5.642], [3.753, 7.246, 7.066], [2.174, 0.802, 6.856], [5.473, 7.183, 11.09], [5.979, 4.816, 6.572], [10.334, 9.829, 8.451], [5.356, 10.391, 7.741], [4.13, 4.898, 9.168], [1.809, 9.721, 6.828], [5.106, 8.758, 10.84], [4.127, 3.714, 11.826], [3.577, 0.885, 6.036], [9.394, 0.938, 10.444], [5.598, 3.763, 12.423], [9.797, 8.941, 12.464], [8.545, 7.534, 8.421], [7.565, 5.65, 21.758], [10.224, 1.29, 17.485], [2.313, 6.769, 22.055], [8.945, 6.571, 15.915], [1.695, 3.38, 15.843], [9.315, 1.517, 22.056], [3.989, 6.764, 15.005], [7.563, 8.176, 21.566], [7.356, 1.737, 18.113], [4.063, 4.185, 23.155], [4.055, 2.928, 21.572], [5.813, 8.141, 23.518], [2.313, 1.52, 22.056], [1.348, 7.144, 17.935], [5.815, 6.767, 22.05], [4.062, 9.434, 23.153], [2.316, 5.335, 23.585], [7.029, 8.009, 17.546], [6.464, 8.138, 14.689], [0.56, 8.175, 21.569], [5.768, 5.924, 18.102], [6.383, 1.294, 16.327], [3.61, 4.254, 19.783], [5.816, 5.333, 23.579], [0.561, 2.926, 21.574], [3.831, 5.155, 17.877], [2.867, 6.658, 16.751], [5.814, 1.518, 22.055], [9.314, 2.89, 23.526], [2.311, 8.142, 23.524], [5.813, 0.082, 23.581], [2.314, 0.084, 23.582], [4.063, 0.403, 21.763], [7.563, 2.925, 21.571], [7.744, 4.8, 18.074], [8.911, 1.101, 13.95], [7.713, 8.397, 19.528], [7.579, 3.335, 19.408], [1.313, 2.548, 17.641], [2.315, 5.754, 20.074], [8.659, 10.058, 12.796], [0.563, 9.431, 23.154], [7.564, 9.43, 23.152], [9.314, 0.08, 23.583], [4.392, 7.646, 17.663], [9.259, 6.817, 19.896], [6.105, 6.779, 19.856], [8.145, 8.306, 15.81], [7.831, 2.484, 13.189], [7.564, 0.401, 21.765], [0.486, 5.976, 19.218], [8.073, 4.838, 16.042], [9.313, 8.139, 23.521], [0.836, 10.093, 16.464], [2.559, 2.749, 19.241], [7.565, 4.184, 23.151], [6.112, 9.601, 19.381], [9.312, 5.333, 23.581], [6.192, 5.793, 16.125], [0.564, 4.182, 23.158], [1.797, 8.484, 15.547], [5.812, 2.893, 23.523], [6.925, 3.122, 15.679], [0.564, 0.399, 21.763], [0.566, 5.648, 21.765], [2.312, 2.892, 23.528], [9.315, 6.767, 22.052], [4.055, 8.178, 21.569], [9.116, 2.082, 19.923], [4.062, 5.652, 21.764], [7.067, 5.094, 14.047], [0.296, 4.273, 18.322], [5.323, 0.289, 12.585], [8.989, 0.891, 18.644], [5.163, 10.251, 16.688], [9.793, 8.002, 13.832], [5.646, 3.993, 19.419], [8.971, 9.839, 19.338], [5.704, 6.54, 14.412], [9.706, 3.923, 15.249], [4.228, 9.0, 14.865], [0.064, 1.792, 12.701], [1.283, 0.49, 13.285], [6.433, 3.258, 13.909], [1.182, 5.905, 15.44], [8.014, 5.176, 12.251], [0.889, 7.396, 14.447], [5.456, 9.017, 17.908], [0.314, 0.504, 14.771], [7.777, 0.299, 15.451], [2.979, 0.325, 13.838]]}, "structure_after_r2SCAN": {"cell_angstrom": [10.5, 10.5, 29.0], "elements": "O O O O Si O O Si Si Si O O Si O O O O Si Si O O O O O Si Si O Si O O O O O Si Si Si O Si Si Si Si O O O O O O Si O O O O O O O O O O Si Si Si O O Si O O Si O O O Si O O O Hf O O Hf O O O Hf O O Hf O Hf Hf O O O O Hf Hf Hf O O O Hf Hf O O O O O O O Hf Hf Hf Hf O O Hf Hf O O O O Hf O O Hf Hf O Hf O Hf O O O Hf O O O O O O Hf O O O O O O Al O O O O Al O Hg O Al Al O Hg Al Al O O O", "tags": "0100101111100111011011101001101010000000011100100110101000010000011011102121121212222122211211122112222222111111122211111211211212121212222212111111111111111111111", "positions_angstrom": [[6.782, 2.084, 7.655], [9.176, 8.481, 10.951], [2.41, 1.189, 8.452], [6.141, 0.869, 5.415], [1.712, 5.558, 12.231], [6.708, 7.78, 6.683], [5.286, 6.768, 12.517], [10.415, 1.965, 11.14], [10.411, 4.907, 9.926], [4.122, 1.345, 13.273], [3.217, 5.016, 12.263], [4.824, 8.987, 5.536], [7.979, 6.825, 7.102], [3.371, 2.443, 12.377], [4.674, 6.229, 9.954], [1.206, 5.434, 10.68], [10.348, 5.186, 8.337], [2.337, 0.443, 9.864], [8.471, 7.359, 10.038], [9.706, 1.882, 8.057], [1.349, 1.385, 10.696], [1.496, 0.916, 17.418], [9.152, 5.862, 10.488], [5.014, 4.557, 7.852], [5.136, 10.396, 11.004], [10.426, 5.354, 6.721], [1.465, 5.712, 6.27], [0.51, 4.557, 14.79], [2.035, 9.384, 9.53], [2.702, 5.34, 8.547], [10.092, 3.434, 10.506], [10.083, 3.88, 6.165], [9.224, 9.48, 16.638], [9.359, 0.531, 8.892], [7.016, 2.098, 6.042], [4.957, 0.007, 6.143], [5.346, 5.989, 5.593], [6.513, 0.741, 8.512], [1.21, 9.049, 8.175], [5.143, 7.518, 6.203], [9.977, 2.309, 6.511], [6.995, 7.056, 10.526], [0.604, 9.658, 12.418], [0.777, 4.578, 13.158], [9.336, 6.486, 6.226], [7.905, 10.429, 8.53], [3.686, 0.438, 10.651], [2.366, 6.455, 7.42], [0.948, 1.643, 6.176], [5.008, 2.102, 14.404], [6.113, 0.808, 10.075], [7.331, 5.355, 7.291], [1.589, 7.064, 12.688], [8.602, 1.874, 5.702], [4.031, 3.649, 10.154], [1.222, 7.476, 7.966], [6.362, 3.542, 5.642], [3.753, 7.246, 7.066], [2.174, 0.802, 6.856], [5.444, 7.205, 11.02], [5.979, 4.816, 6.572], [10.334, 9.829, 8.451], [5.356, 10.391, 7.741], [4.13, 4.898, 9.168], [1.809, 9.721, 6.828], [5.182, 8.807, 10.77], [4.093, 3.763, 11.785], [3.577, 0.885, 6.036], [9.352, 0.952, 10.446], [5.579, 3.8, 12.314], [9.59, 9.092, 12.445], [8.545, 7.534, 8.421], [7.014, 6.074, 21.488], [9.497, 1.888, 17.107], [1.762, 7.193, 21.784], [8.629, 6.837, 15.941], [1.394, 3.515, 15.655], [8.764, 1.941, 21.786], [3.737, 6.885, 14.849], [7.012, 8.6, 21.296], [6.755, 2.028, 18.02], [3.512, 4.609, 22.884], [3.504, 3.352, 21.301], [5.263, 8.565, 23.247], [1.762, 1.944, 21.786], [0.957, 7.862, 17.588], [5.264, 7.191, 21.779], [3.512, 9.858, 22.882], [1.765, 5.759, 23.314], [6.596, 8.348, 17.314], [6.174, 8.274, 14.496], [0.009, 8.599, 21.298], [5.354, 6.212, 17.914], [5.999, 1.501, 16.184], [3.036, 4.668, 19.527], [5.266, 5.757, 23.308], [0.011, 3.35, 21.303], [3.384, 5.468, 17.624], [2.517, 6.94, 16.472], [5.264, 1.942, 21.784], [8.763, 3.314, 23.256], [1.76, 8.566, 23.254], [5.263, 0.506, 23.311], [1.764, 0.508, 23.312], [3.512, 0.827, 21.492], [7.012, 3.35, 21.3], [7.329, 5.13, 17.983], [8.83, 1.273, 14.206], [7.253, 8.827, 19.287], [7.012, 3.65, 19.221], [0.729, 2.808, 17.418], [1.752, 6.229, 19.721], [8.566, 10.218, 13.006], [0.012, 9.855, 22.883], [7.013, 9.854, 22.881], [8.764, 0.504, 23.312], [3.985, 7.938, 17.406], [8.764, 7.26, 19.579], [5.598, 7.174, 19.598], [7.788, 8.551, 15.666], [7.847, 2.568, 13.173], [7.014, 0.825, 21.494], [-0.007, 6.537, 18.79], [7.868, 5.05, 15.992], [8.762, 8.563, 23.25], [0.61, 9.866, 16.587], [1.952, 3.178, 19.02], [7.014, 4.608, 22.881], [5.637, 9.991, 19.086], [8.762, 5.757, 23.31], [5.922, 5.924, 15.953], [0.014, 4.606, 22.887], [1.606, 8.651, 15.209], [5.262, 3.317, 23.252], [6.794, 3.268, 15.578], [0.014, 0.823, 21.493], [0.015, 6.072, 21.494], [1.762, 3.316, 23.258], [8.765, 7.191, 21.781], [3.504, 8.602, 21.298], [8.642, 2.506, 19.665], [3.512, 6.076, 21.493], [7.001, 5.231, 13.959], [-0.113, 4.852, 17.863], [5.231, 0.35, 12.564], [8.471, 1.312, 18.392], [4.684, 10.515, 16.407], [9.572, 7.915, 13.602], [5.099, 4.393, 19.196], [8.515, 10.275, 19.116], [5.477, 6.627, 14.298], [9.456, 4.199, 15.006], [4.058, 9.118, 14.537], [0.002, 1.818, 12.75], [1.126, 0.497, 13.402], [6.428, 3.382, 13.792], [0.925, 6.103, 15.214], [8.208, 5.351, 12.351], [0.743, 7.546, 14.109], [4.996, 9.327, 17.652], [0.192, 0.505, 14.876], [7.39, 0.412, 15.408], [2.868, 0.429, 13.765]]}, "run_times": ["melt and quench of 2 cells with the learned potential PET-MAD, 64 runs (163 atoms): 2,232 to 5,127 s each on 4 vCPUs (AMD EPYC, Intel Xeon).", "r²SCAN relaxation, 123 runs (163 atoms): 96 to 1,731 s each on 16 vCPUs (AMD EPYC, Intel Xeon).", "HSE06 single point, 3 runs (163 atoms): 412 to 767 s each on 16 vCPUs (AMD EPYC, Intel Xeon)."]}